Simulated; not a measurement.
{"formula": "Sc2CoIr", "space_group": "P4/mmm", "property": "optical response and colour of a metal", "method": {"name": "r²SCAN", "program": "dft", "known_error": "In our tests on 21 metals, its reflectance near 633 nm missed the measured one by 4 percentage points in the median, but by 19 to 28 in copper, TiN and AuAl₂, and in an earlier test by 38 in VN."}, "notes": ["The spectrum is that of independent particles, without local fields or spin–orbit coupling. The free electrons' damping isn't calculated, but taken as 0.1 eV. The transitions between bands are smeared by 0.1 eV, and their lifetimes, which would smooth peaks and dips, are left out.", "A reflectance is a flat surface's at normal incidence, and the colour is that of its mirror reflection in daylight. They and ε are means over polarisations. The film is free-standing and has that mean ε, and the sunlight is AM1.5G. The sphere is far smaller than the wavelength, and a value for a range is a mean over photon energy. The dip is the lowest clear local minimum from 390 to 750 nm, and its place is only rough.", "These are the figures of the magnetic order that is given, and can change much with that order. The plasma energy and colour can be far off if the moments are false.", "The lowest plasmon is taken as the first energy at which ε₁ rises through zero with an ε₂ under 2, or under 5 if that zero is sharp. The strongest peak of energy loss can lie far higher. Over 8 eV ε₁ often grazes zero, so the plasmon can be many eV wide, and another zero could have counted. Its energy hasn't been tested against measurement.", "The remaining notes are on the crystal's structure and ground state.", "r²SCAN puts the magnetic metals Cr, Fe and Co too low in energy beside many of their compounds, so one that has been made can seem unstable, most of all where that element is among its competing phases.", "r²SCAN can give a metal moments that are too large, or that the real one lacks, and can choose the wrong order."], "structure": {"cell": {"a": 3.166, "c": 6.412}, "sites": [["Sc", "2g", 0, 0, 0.2443], ["Co", "1c", 0.5, 0.5, 0], ["Ir", "1d", 0.5, 0.5, 0.5]], "relaxed_in": "r²SCAN", "starting_structure": "a calculated one from the Open Quantum Materials Database"}, "values": {"unscreened_plasma_energy_of_free_electrons_eV": 4.0, "least_unscreened_plasma_energy_over_polarisations_eV": 3.61, "polarisation_of_plasmon_and_onset": "along c", "lowest_plasmon_eV": 13.45, "interband_onset_eV": null, "reflectance_percent": {"450 nm": 45, "550 nm": 42, "633 nm": 47, "650 nm": 47}, "permittivity_at_633_nm": {"ε1": 3.2, "ε2": 16}, "dip_in_reflectance": {"wavelength_nm": 530, "reflectance_percent": 41}, "interband_ε2": {"0.5 eV": 30, "0.75 eV": 44, "1 eV": 50, "1.25 eV": 29, "1.5 eV": 16, "2 eV": 15, "3 eV": 15, "5 eV": 14}, "colour_CIELAB": {"L*": 72, "a*": 5, "b*": -1, "C*": 5}, "sunlight_absorbed_by_an_opaque_piece_percent": 46, "daylight_through_a_10_nm_film_percent": 31, "width_of_hyperbolic_range_eV": 0.0, "absorption_of_a_small_sphere_in_water_um2_per_um3": {"400 to 700 nm": 14, "700 to 1350 nm": 6.3}, "mean_interband_ε2_from_800_to_2500_nm": 36}, "ground_state": {"method": "r²SCAN", "program": "dft", "energy_above_hull_meV_per_atom": 36, "magnetic_order": "ferrimagnetic"}, "notes_on_the_results": {"notes": ["The free electrons' plasma energy is 4.00 eV (3.6 across c and 4.7 along c). The plasmon is given for light polarised along c, where the crystal conducts best. That polarisation's ε₁ first rises through zero at 1.36 eV, but with an ε₂ of 16 that is too damped to count as a plasmon. The lowest zero that is sharp, or has little loss, is the plasmon at 13.45 eV.", "Up to 8 eV, the mean ε₂ of the transitions between bands has a local peak of 53 at 0.9 eV. For light polarised along c, the ε₂ of the transitions between bands is already over 1 at 0.3 eV, the lowest energy that is looked at, so no onset is given. A clear window, in which it stays under 1 just above the plasmon, is looked for only where the plasmon lies under 5 eV.", "At 633 nm, depending on the polarisation, it reflects 46% across c and 49% along c, a contrast of 3 points.", "The absorption of a small sphere of it in water has no strong, clear peak between 0.5 and 5 eV, but rises to 37 μm² per μm³ by 5 eV. The sphere's plasmon needs ε₁ near −3.5 and a small ε₂.", "From 1.37 eV to 1.91 eV, ε₁ is negative for one polarisation and positive for another, and that is the widest of several such stretches. But to count as hyperbolic it has to be larger in size than ε₂ in both, and no such range is 0.05 eV wide. Within that stretch it comes nearest at 1.59 eV, where ε is −6.3 + 17i across c and 5.3 + 14i along c.", "The remaining notes are on the crystal's structure and ground state.", "The crystal lies 36 meV per atom above another structure of this formula, one from the Materials Project in space group Fm-3m."]}, "run_times": {"this_property": ["r²SCAN single point with independent-particle optics (4 atoms, 3,468 k-points, 1,734-point k-mesh for the optics, 69 bands, k·p interpolation between the k-points, spin-polarised): 81 s on 4 vCPUs (AMD EPYC)."]}}